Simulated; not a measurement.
{"formula": "Ba3GdFe2O9", "space_group": "P3m1", "property": "effective masses", "method": {"name": "r²SCAN+U without spin–orbit coupling or phonons, as the bare bands' conductivity masses, averaged over each edge's carriers at 300 K", "program": "The DFT code and BoltzTraP2 26.3.1"}, "notes": ["A carrier's mass is the harmonic mean over directions.", "The distance to the next band is the least at one k-point, among the states within 0.1 eV of the edge.", "A density-of-states mass is that of one band with both spins which would hold as many carriers.", "Spin–orbit coupling on its heavy atoms can change the masses markedly.", "The moments are held in their order, which a real crystal may have lost at 300 K. Another order, even of nearly the same energy, can halve or double a heavy mass.", "Values are capped at 50 mₑ. A heavier mass is only rough, and the interpolation's noise can make it far too light.", "These masses can depend strongly on the U, and with the same U two codes differed by a quarter in one of our tests. Real carriers in such a crystal may hop as small polarons, which are left out.", "Coordinates of k are in the reciprocal axes of the conventional cell.", "The remaining notes are on the crystal's structure and ground state.", "In our tests on oxides, the gap in r²SCAN with a U missed measured ones by 0.5 eV on average, and was about as often too wide as too narrow.", "r²SCAN+U can choose the wrong magnetic order, or give one to a crystal that really has none."], "caution": "Some of these results are doubtful; see the notes after them.", "values": {"electron_mass_mₑ": 3.5, "electron_masses_by_direction_mₑ": {"in the ab plane": 2.5, "along c": 12}, "electron_density_of_states_mass_mₑ": 5.5, "effective_density_of_conduction_states_at_300_K_per_cm3": 3.3e+20, "conduction_bottom_at": "K", "distance_to_the_next_conduction_band_of_its_spin_eV": 0.04, "distance_to_the_conduction_bottom_of_the_other_spin_eV": 0.2, "hole_mass_mₑ": 2.7, "hole_masses_by_direction_mₑ": {"in the ab plane": 1.8, "along c": "over 50"}, "hole_density_of_states_mass_mₑ": 5.6, "effective_density_of_valence_states_at_300_K_per_cm3": 3.3e+20, "valence_top_at": "near k = (0.17, 0.17, 0)", "distance_to_the_next_valence_band_of_its_spin_eV": 0.06, "distance_to_the_valence_top_of_the_other_spin_eV": 0.71}, "structure": {"cell": {"a": 5.84, "c": 14.449}, "sites": [["Ba", "1a", 0, 0, 0], ["Ba", "1a", 0, 0, 0.4988], ["Ba", "1b", "1/3", "2/3", 0.1508], ["Ba", "1b", "1/3", "2/3", 0.8541], ["Ba", "1c", "2/3", "1/3", 0.3417], ["Ba", "1c", "2/3", "1/3", 0.6595], ["Gd", "1a", 0, 0, 0.2484], ["Gd", "1a", 0, 0, 0.7495], ["Fe", "1b", "1/3", "2/3", 0.409], ["Fe", "1b", "1/3", "2/3", 0.5891], ["Fe", "1c", "2/3", "1/3", 0.0905], ["Fe", "1c", "2/3", "1/3", 0.907], ["O", "3d", 0.1797, 0.8203, 0.6554], ["O", "3d", 0.1807, 0.8193, 0.3423], ["O", "3d", 0.4763, 0.5237, 0.4963], ["O", "3d", 0.5202, 0.4798, 0.0102], ["O", "3d", 0.8187, 0.1813, 0.1637], ["O", "3d", 0.8269, 0.1731, 0.8383]], "relaxed_in": "r²SCAN+U (U = 2.5 eV on Fe)", "starting_structure": "a guess, made by putting other elements into another crystal's structure, and relaxing or resizing it with learned potentials"}, "ground_state": {"method": "r²SCAN+U", "program": "dft", "energy_above_hull_meV_per_atom": 11, "magnetic_order": "ferrimagnetic"}, "notes_on_the_results": {"notes": ["Holes, whose edge lies at a point near k = (0.17, 0.17, 0): 1.83 mₑ in the ab plane and 85 along c, with a harmonic mean of 2.71. Their density-of-states mass, that of one band with both spins which would hold as many carriers as all their valleys do, is 5.56 mₑ. At the edge's own wavevector, the next band of its spin lies 0.21 eV lower. Among the states within 0.1 eV of the edge, that vertical distance falls to about 0.06 eV. The other spin's edge lies about 0.71 eV lower.", "HSE06 puts the conduction bottom near k = (0, 0.32, 0.23), so the electrons' masses may differ from these.", "The gap of these bands, 0.40 eV, is well under HSE06's, 0.90, but HSE06 can overstate the gaps of such compounds, so either may be the nearer.", "The real crystal may be a metal, without these band edges.", "The remaining notes are on the crystal's structure and ground state.", "The crystal's relaxation began in space group P6_3/mmc with 30 atoms in the primitive cell, and didn't keep that symmetry.", "Against the structure on which the magnetic orders were first compared, the lowest one's relaxation shifts atoms by up to 0.14 Å."], "on_the_method": {"known_error": "We have no test on magnets or on bands as narrow as its electrons', whose masses depend strongly on the functional and the U, and whose real carriers often hop as small polarons."}}, "run_times": {"this_property": ["r²SCAN+U single point with band energies, 8 runs (30 atoms, 144 k-points, spin-polarised): from 62 s (bands at 1 k-point) to 8.4 min (bands at 257 k-points) on 16 vCPUs, summing to 32 min.", "BoltzTraP2, band interpolation and Boltzmann transport (30 atoms, 6 bands, 379 irreducible k-points): 3 s on 4 vCPUs (Intel Xeon).", "Together these used 8.5 vCPU-hours."]}}